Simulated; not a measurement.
{"formula": "TlCr4VS8", "space_group": "Cm", "property": "band gap and magnetic moments under pressure", "method": {"name": "r²SCAN, from cells of slightly less and more volume with the shape and atoms relaxed, at 0 K", "program": "dft", "known_error": "In our tests of r²SCAN on nine mostly stiff crystals without moments, the gap's dE/d ln V was on average 1.0 eV from the measured one and its dE/dP 7 meV per GPa, though a soft crystal's error per GPa can be many times that, and those tests say nothing of a magnet's slopes."}, "notes": ["The slopes leave out spin–orbit coupling, which can change them.", "The remaining notes are on the crystal's structure and ground state.", "r²SCAN can choose the wrong magnetic order, or give one to a crystal that really has none."], "caution": "The crystal's structure or ground state is in some doubt; see the notes after the results.", "structure": {"cell": {"a": 17.938, "b": 3.469, "c": 8.654, "beta": 105.01}, "sites": [["Tl", "2a", 0, 0, 0], ["Cr", "2a", 0.1514, 0, 0.4698], ["Cr", "2a", 0.1953, 0, 0.8223], ["Cr", "2a", 0.4889, 0, 0.4894], ["Cr", "2a", 0.7866, 0, 0.1574], ["V", "2a", 0.8394, 0, 0.5196], ["S", "2a", 0.0662, 0, 0.6383], ["S", "2a", 0.2548, 0, 0.3361], ["S", "2a", 0.3189, 0, 0.0013], ["S", "2a", 0.4101, 0, 0.6756], ["S", "2a", 0.5775, 0, 0.3213], ["S", "2a", 0.6619, 0, 0.9772], ["S", "2a", 0.7309, 0, 0.6461], ["S", "2a", 0.9166, 0, 0.3308]], "relaxed_in": "r²SCAN", "starting_structure": "a calculated one from the Materials Project"}, "values": {"gap_slope_with_pressure_meV_per_GPa": -19.0, "gap_slope_with_log_volume_eV": 1.14, "least_direct_gap_slope_with_log_volume_eV": 1.11, "log_moment_slope_with_log_volume": 0.4, "hydrostatic_bulk_modulus_GPa": 59.9}, "ground_state": {"method": "r²SCAN", "program": "dft", "energy_above_hull_meV_per_atom": 3, "band_gap_eV": 0.67, "band_gap_with_spin_orbit_eV": 0.65, "magnetic_order": "antiferromagnetic"}, "notes_on_the_results": {"notes": ["With 2% less and more volume (steps of 0.02 in ln V), and the shape and atoms relaxed, in the same magnetic order, the pressure changes by +1.25 and −1.14 GPa, which is a bulk modulus of 59.9 GPa. Each 1% of volume changes a by 0.36%, b by 0.26% and c by 0.45%, and the angles too.", "The r²SCAN gap changes by −23 meV when squeezed and by +23 meV when stretched, so dE/d ln V is 1.14 eV and dE/dP is −19.0 meV per GPa.", "The least direct gap changes by −22 meV when squeezed and by +22 meV when stretched, so its dE/d ln V is 1.11 eV and its dE/dP is −18.6 meV per GPa.", "The integral of the spin density's size, which is 1.08 μB per atom, changes by −0.81% when squeezed and by +0.78% when stretched, so d ln m/d ln V is 0.40.", "The remaining notes are on the crystal's structure and ground state.", "Without a U, the gap in r²SCAN of a compound with moments on an open d shell can be several times too narrow."]}, "run_times": {"this_property": ["r²SCAN relaxation in a fixed cell, 7 runs (28 atoms, 96 k-points, spin-polarised): from 79 s (1 step) to 2.6 min (5 steps) on 16 vCPUs (Intel Xeon), summing to 14 min.", "r²SCAN single point with band energies, 3 runs (28 atoms, 96 k-points, spin-polarised): from 83 s (bands at 38 k-points) to 99 s (bands at 49 k-points) on 16 vCPUs (Intel Xeon), summing to 4.5 min.", "Together these used 4.9 vCPU-hours."]}}